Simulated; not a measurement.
{"fragment": "Ru(PhEt)", "formula": "RuC8H10", "abbreviations": {"PhEt": "ethylbenzene, C8H10"}, "face": "Ru(10-15)", "about": "Part of a network of reactions for the thermal atomic layer deposition of Ru on itself. The slab was cut from the crystal at rev-vdW-DF2's lattice (a = 2.711, c = 4.276 Å), and is 7.2 Å thick, with its lowest 50% of atoms held. It has narrow (0001) terraces, between steps of both close-packed sorts. In rev-vdW-DF2's tests of this slab with Cl, CO and an adatom, a finer k-mesh than the energies' moved an energy of adsorption by up to 0.01 eV (0.6%), a wider cell (where the site was the same) by 0.01 eV (0.6%), and more held layers by 0.13 eV (7.0%), where the percentages are of those energies' mean size.", "method": "Plane-wave PAW DFT. rev-vdW-DF2 made the structures and vibrations, from starts that learned potentials proposed, and r²SCAN+rVV10, optB88-vdW and RPBE are single points on those structures. optB88-vdW is close kin to rev-vdW-DF2, so their agreement shows little, and RPBE has no dispersion, so it binds large fragments too weakly. A star marks what is adsorbed. Each fragment is alone in its cell on a clean face, where a film that grows is crowded and rough. Energies are electronic, with no zero-point energy unless they say so. The slab is Ru80, with its lowest 40 atoms held, in a cell of 1.35 nm² by 25 Å, with a dipole correction. Its k-mesh is 2×2 shifted for structures and 3×3 for energies, which are extrapolated from a Gaussian smearing of 0.2 eV. Each energy had a search for lower electronic states. rev-vdW-DF2's also tested for a magnet, and the other methods have spin only where it found one. Free molecules and solids were relaxed in rev-vdW-DF2 too, in cells and meshes of their own, and each method has one cutoff for them and the slab. Atoms count as bonded within 1.22 times the sum of their covalent radii plus 0.1 Å, and hollows of different stacking aren't told apart. Wavenumbers are with the slab held still, so by the reduced mass the stretch of a bond to one of its atoms is too low, by up to about half where that atom is much the lighter.", "search": "The learned potential PET-MAD relaxed 112 starts, which were made by docking it at random sites. It then tried 96 changes to the lowest. Another learned potential relaxed 144 more starts. DFT relaxed 5 of the proposed structures.", "known_errors": ["Against 9 binding energies of H, O and small molecules on Ru, Rh and Ir, derived from measurements, the mean absolute error was 0.33 eV (29% of the mean size) in rev-vdW-DF2, 0.49 (43%) in r²SCAN+rVV10, 0.33 (29%) in optB88-vdW and 0.29 (25%) in RPBE. In rev-vdW-DF2, all of them were too strong. RPBE's error is mostly that of NH₃ and two alkanes, which it binds too weakly or not at all. In rev-vdW-DF2, 7 differences between them of over 0.2 eV (0.61 on average) were 25% off, and 100% had the right sign. So rev-vdW-DF2 missed our pass mark (0.2 eV and 25%, with differences under 50% off and 85% right in sign). Trends between faces are barely tested. No measured case had a halogen, a precursor or a large ligand, or was on Mo or a compound.", "In all 26 whole reactions that were checked against tabulated enthalpies (of metal halides, carbonyls and RuO₄), all four methods put the way from the gaseous precursor to the film too far uphill, by a mean 1.6 to 1.9 eV a molecule (47% to 57% of the mean size). Their spread doesn't show this error, and how it's shared among the steps is unknown.", "A random 75 early fragments were searched again, about three times as hard and from another seed. In rev-vdW-DF2 that found a state over 0.1 eV lower (3% of a mean formation energy) in 6 of them, by at most 0.8 eV. The larger ones among them had had about 50 to 65 starts on PET-MAD, where later ones have 112."], "first_starts_that_became_something_else_on_PET-MAD": {"Ru(cyclo[CH(CCH2CH3)CHCHCHCH])*": 1, "Ru(cyclo[C(CH2CH3)CHCHCCHCH])* + H*": 1}, "formation_energy_eV": {"reaction": "Ru(solid) + 8 CH4(g) → Ru(PhEt)* + 11 H2(g)", "rev-vdW-DF2": 4.98, "r²SCAN+rVV10": 5.56, "optB88-vdW": 5.05, "RPBE": 7.93, "range": "2.95 eV, 50% of their mean size (0.58 eV without RPBE)", "signs": "agree"}, "in_rev-vdW-DF2": {"bonded": "Ru to 5 Ru; C to 1 Ru (×4)", "bonds_to_the_slab_Å": {"Ru1–Ru(s)": [2.49, 2.49, 2.49, 2.71, 2.71], "C9–Ru(s)": [2.45], "C10–Ru(s)": [2.17], "C14–Ru(s)": [2.16], "C16–Ru(s)": [2.39]}, "own_bonds_Å": {"C2–C6": 1.52, "C6–C9": 1.51, "C9–C10": 1.44, "C10–C12": 1.44, "C12–C14": 1.43, "C14–C16": 1.43, "Ru1–C18": 2.12, "C9–C18": 1.45, "C16–C18": 1.45}, "bader_charge_e": -0.19, "bader_charges_e": {"Ru1": 0.12, "C2": -0.04, "C6": 0.07, "C9": -0.08, "C10": -0.11, "C12": -0.1, "C14": -0.1, "C16": -0.1, "C18": -0.14}, "work_function_eV": {"clean": 4.87, "with_it": 3.9}, "d_band_centre_of_the_bonded_atoms_when_clean_eV": -1.45, "largest_move_of_a_slab_atom_Å": 0.1, "wavenumbers_cm-1": "47 70 81 115 134 162 170 184 234 238 280 308 343 391 483 492 530 559 630 709 740 744 776 788 848 850 922 948 954 970 1020 1056 1102 1111 1141 1229 1243 1293 1313 1331 1357 1389 1406 1411 1415 1436 1464 2637 2838 2897 2958 2982 2995 3012 3062 3068 3087", "poses_and_their_eV_above_it_on_the_structures_mesh": [["Ru to 5 Ru; C to 1 Ru (×4)", 0.0], ["Ru to 5 Ru; C to 1 Ru (×4)", 0.04], ["Ru to 5 Ru; C to 1 Ru (×5)", 0.08]], "structure_Å": "Ru1 0.00 0.00 0.52; C2 1.74 -3.66 2.29; H3 1.49 -4.53 2.91; H4 1.23 -3.86 1.30; H5 2.85 -3.67 2.19; C6 1.21 -2.36 2.88; H7 0.11 -2.38 2.82; H8 1.47 -2.33 3.95; C9 1.71 -1.07 2.26; C10 3.11 -0.91 1.96; H11 3.82 -1.70 2.17; C12 3.63 0.41 1.69; H13 4.72 0.52 1.61; C14 2.85 1.58 1.95; H15 3.36 2.53 2.16; C16 1.45 1.42 2.21; H17 0.87 2.29 2.53; C18 0.88 0.11 2.45; H19 0.01 0.02 3.11; Ru(s) -0.11 1.44 -1.51; Ru(s) 0.20 -1.43 -1.51; Ru(s) -2.18 -0.24 -0.66; Ru(s) 2.10 1.61 -0.08; Ru(s) 2.40 -1.11 -0.08"}, "notes_on_the_results": {"doubts": ["It has a ring that lies on the slab, and holds its Ru by only one carbon, so it's well on the way to splitting."]}, "run_times": ["a search for a fragment's poses with the learned potential PET-MAD (99 atoms): 751 s on 16 vCPUs (AMD EPYC).", "relaxations with a learned potential, and not DFT (99 atoms): 41 s on one shared H100.", "rev-vdW-DF2 relaxation of a slab, 6 runs (80 to 99 atoms): 45 to 1,179 s each on 16 vCPUs (AMD EPYC, Intel Xeon).", "rev-vdW-DF2 single point on a slab, with a search for lower electronic states, 3 runs (80 to 99 atoms): 31 to 1,072 s each on 16 vCPUs (AMD EPYC).", "r²SCAN+rVV10 single point on a slab, with a search for lower electronic states, 2 runs (80 to 99 atoms): 170 to 258 s each on 16 vCPUs (AMD EPYC).", "optB88-vdW single point on a slab, with a search for lower electronic states, 2 runs (80 to 99 atoms): 45 to 127 s each on 16 vCPUs (AMD EPYC, Intel Xeon).", "RPBE single point on a slab, with a search for lower electronic states, 2 runs (80 to 99 atoms): 39 to 59 s each on 16 vCPUs (AMD EPYC).", "rev-vdW-DF2 force constants of an adsorbate by finite differences in the DFT code, 4 runs (99 atoms): 647 to 1,225 s each on 16 vCPUs (AMD EPYC, Intel Xeon)."]}